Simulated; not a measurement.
{"step": "cyclo[CCH2CH2CHCHCH2CH2CH]* + O* → cyclo[CCH2CH2CHCCH2CH2CH]* + OH*", "face": "Ir(111)", "about": "Part of a network of reactions for the thermal atomic layer deposition of Ir on itself. The slab was cut from the crystal at rev-vdW-DF2's lattice (a = 3.859 Å), and is 11.1 Å thick, with its lowest 67% of atoms held. In rev-vdW-DF2's tests of this slab with Cl, CO and an adatom, a finer k-mesh than the energies' moved an energy of adsorption by up to 0.02 eV (1.0%), a wider cell (where the site was the same) by 0.05 eV (2.3%), and more held layers by 0.06 eV (2.9%), where the percentages are of those energies' mean size.", "method": "Plane-wave PAW DFT in our DFT code. rev-vdW-DF2 made the structures and vibrations, from starts that learned potentials proposed, and r²SCAN+rVV10, optB88-vdW and RPBE are single points on those structures. optB88-vdW is close kin to rev-vdW-DF2, so their agreement shows little, and RPBE has no dispersion, so it binds large fragments too weakly. A star marks what is adsorbed. Each fragment is alone in its cell on a clean face, where a film that grows is crowded and rough. Energies are electronic, with no zero-point energy unless they say so. The slab is Ir96, with its lowest 64 atoms held, in a cell of 1.03 nm² by 27.5 Å, with a dipole correction. Its k-mesh is 2×2 shifted for structures and 3×3 shifted for energies, which are extrapolated from a Gaussian smearing of 0.2 eV. Each energy had a search for lower electronic states. rev-vdW-DF2's also tested for a magnet, and the other methods have spin only where it found one. Wavenumbers are with the slab held still, so by the reduced mass the stretch of a bond to one of its atoms is too low, by up to about half where that atom is much the lighter. Reactants and products are each at their lowest found, and apart, from runs that aren't among those timed here. Atoms count as bonded within 1.22 times the sum of their covalent radii plus 0.1 Å, and hollows of different stacking aren't told apart.", "search": "The learned potential PET-MAD began 18 scans and 40 guesses with the bonds half made, and refined the lowest, which it also tried at 24 other places. Another learned potential climbed from 32 copies of the lowest tops. DFT tried 3 of the lowest paths, and a lower one may exist. Moves between sites and conformers are taken to be faster than the step. One calculator jumped between all these structures, which is the likely cause of any warning on its trajectory's energy.", "known_errors": ["Against 15 barriers of small molecules on Ru, Rh, Ir and NiAl, derived from measurements (three are those of functionals that match molecular beams, one of them RPBE), the mean absolute error was 0.41 eV (46% of the mean size) in rev-vdW-DF2, 0.50 (55%) in r²SCAN+rVV10, 0.35 (39%) in optB88-vdW and 0.16 (18%) in RPBE. On average rev-vdW-DF2 put the 7 from the gas 0.56 eV (77%) too low, the 5 splittings on the surface 0.29 eV (31%) too low and the 3 recombinations 0.28 eV (22%) too high. In rev-vdW-DF2, 29 differences between them of over 0.2 eV (0.87 on average) were 58% off, and 86% had the right sign. So rev-vdW-DF2 missed our pass mark (0.2 eV and 25%, with differences under 50% off and 85% right in sign). RPBE met it. Trends between faces are barely tested. No measured case had a halogen, a precursor or a large ligand, or was on Mo or a silicide.", "A random 162 steps were searched again on PET-MAD alone, about three times as hard and from another seed. In rev-vdW-DF2 its top was over 0.1 eV lower (about 14% of a typical barrier) in 24, and that much higher in 11. Only 10 of the lower ones were converged saddles that lead to the products, and those were at most 0.5 eV lower.", "As a test of the program alone, VASP made r²SCAN+rVV10 single points on the same structures for 1099 steps of smaller fragments without spin. Its barriers differed from our DFT code's by a mean 0.004 eV (0.6% of their mean size), and by at most 0.03."], "outcome": "The top is a saddle that was converged on DFT's forces, with a negative curvature along its mode. DFT relaxations from its two sides gave the structures before and after it. Those could stop at 0.05 eV/Å, so either may be a shelf and no true minimum.", "top_above_the_reactants_eV": {"rev-vdW-DF2": 1.23, "r²SCAN+rVV10": 1.37, "optB88-vdW": 1.26, "RPBE": 1.2, "range": "0.17 eV, 13% of their mean size (0.14 eV without RPBE)"}, "reaction_energy_eV": {"rev-vdW-DF2": -0.21, "r²SCAN+rVV10": -0.27, "optB88-vdW": -0.12, "RPBE": -0.08, "range": "0.19 eV, 112% of their mean size (0.15 eV without RPBE)", "signs": "agree"}, "rates": {"about": "By transition-state theory, at kT/h over the highest in free energy of the top and the two sides, with no tunnelling, diffusion or count of equivalent paths. Where two fragments meet, a constant is per site, and is to be multiplied by both coverages. The adsorbate's atoms vibrate harmonically on a rigid slab, with imaginary modes and those under 50 cm⁻¹ raised to that, which understates the entropy of what is loosely bound.", "°C": [200, 300, 400], "forward": {"rev-vdW-DF2_zero_point_change_to_the_top_eV": -0.17, "rev-vdW-DF2_prefactor_over_the_top_at_300_°C_per_s": "1.1e+13", "log10_rate_constant_per_s": {"rev-vdW-DF2": [1.7, 3.7, 5.2], "r²SCAN+rVV10": [0.1, 2.5, 4.1], "optB88-vdW": [1.4, 3.5, 4.9], "RPBE": [1.9, 3.9, 5.3], "range": [1.8, 1.4, 1.2], "range_without_RPBE": [1.6, 1.2, 1.1]}}, "backward": {"rev-vdW-DF2_zero_point_change_to_the_top_eV": -0.1, "rev-vdW-DF2_prefactor_over_the_top_at_300_°C_per_s": "1.1e+13", "log10_rate_constant_per_s": {"rev-vdW-DF2": [-1.2, 1.3, 3.0], "r²SCAN+rVV10": [-3.4, -0.5, 1.5], "optB88-vdW": [-0.5, 1.9, 3.5], "RPBE": [0.4, 2.6, 4.2], "range": [3.8, 3.1, 2.7], "range_without_RPBE": [2.9, 2.4, 2.0]}}}, "in_rev-vdW-DF2": {"apart": {"cyclo[CCH2CH2CHCHCH2CH2CH]*": "C to 2 Ir; C to 1 Ir (×3)", "O*": "O to 3 Ir", "cyclo[CCH2CH2CHCCH2CH2CH]*": "C to 2 Ir (×2); C to 1 Ir (×2)", "OH*": "O to 2 Ir"}, "along_the_path": {"before": {"eV_against_the_top_on_the_structures_mesh": -0.25, "parting_C10–H11_Å": 1.11, "forming_H11–O20_Å": 1.96, "bonded": "C to 2 Ir; C to 1 Ir (×3); O to 1 Ir"}, "top": {"eV_against_the_top_on_the_structures_mesh": 0.0, "parting_C10–H11_Å": 1.29, "forming_H11–O20_Å": 1.32, "bonded": "C to 2 Ir; C to 1 Ir (×3); O to 1 Ir"}, "after": {"eV_against_the_top_on_the_structures_mesh": -0.88, "parting_C10–H11_Å": 3.64, "forming_H11–O20_Å": 0.98, "bonded": "C to 2 Ir; C to 1 Ir (×3); O to 1 Ir"}}, "at_the_top": {"bonds_to_the_slab_Å": {"C1–Ir(s)": [2.06, 2.17], "C2–Ir(s)": [2.12], "C10–Ir(s)": [2.07], "C12–Ir(s)": [2.17], "O20–Ir(s)": [1.86]}, "own_bonds_Å": {"C1–C2": 1.5, "C2–C4": 1.52, "C4–C7": 1.55, "C7–C10": 1.5, "C10–H11": 1.29, "C10–C12": 1.48, "C12–C14": 1.54, "C1–C17": 1.52, "C14–C17": 1.56}, "bader_charge_e": -0.78, "bader_charges_e": {"C1": -0.2, "C2": -0.1, "C4": 0.04, "C7": 0.04, "C10": -0.22, "C12": -0.11, "C14": 0.04, "C17": 0.04, "O20": -0.74}, "work_function_eV": {"clean": 5.75, "with_it": 4.69}, "d_band_centre_of_the_bonded_atoms_when_clean_eV": -2.13, "largest_move_of_a_slab_atom_Å": 0.27, "wavenumbers_cm-1": "1226i 113 131 156 171 202 213 245 268 310 348 373 389 478 529 545 579 662 676 707 781 790 801 823 872 928 944 958 972 1011 1021 1056 1096 1116 1155 1160 1168 1191 1209 1221 1237 1249 1264 1288 1312 1320 1405 1410 1413 1432 2481 2823 2890 2901 2907 2933 2944 2952 2970 2984", "structure_Å": "C1 0.00 0.00 1.75; C2 0.18 1.46 2.05; H3 1.26 1.63 2.26; C4 -0.57 2.15 3.18; H5 -0.09 3.12 3.34; H6 -0.38 1.56 4.09; C7 -2.10 2.38 3.04; H8 -2.29 3.42 2.75; H9 -2.56 2.25 4.04; C10 -2.81 1.48 2.07; H11 -4.08 1.72 2.15; C12 -2.62 0.01 2.12; H13 -3.64 -0.48 2.02; C14 -1.86 -0.70 3.26; H15 -2.33 -1.69 3.43; H16 -1.98 -0.13 4.19; C17 -0.36 -0.91 2.91; H18 0.29 -0.70 3.78; H19 -0.19 -1.97 2.63; O20 -5.38 1.87 1.99; Ir(s) -1.54 -0.35 0.27; Ir(s) 1.18 -0.39 0.11; Ir(s) -0.13 2.08 0.04; Ir(s) -2.86 2.03 0.08; Ir(s) -5.61 2.00 0.15"}}, "run_times": ["a search for a fragment's poses with the learned potential PET-MAD (115 atoms): 822 s on 16 vCPUs (AMD EPYC).", "a search for a step's saddles with the learned potential PET-MAD (116 atoms): 2,980 s on 16 vCPUs (AMD EPYC).", "rev-vdW-DF2 search for a saddle and its ends in our DFT code, with the learned potential PET-MAD choosing the steps (116 atoms): 1,464 s on 16 vCPUs (AMD EPYC).", "rev-vdW-DF2 relaxation of a slab in our DFT code (96 atoms): 58 s on 16 vCPUs (AMD EPYC).", "rev-vdW-DF2 single point on a slab in our DFT code, with a search for lower electronic states, 3 runs (96 to 116 atoms): 30 to 580 s each on 16 vCPUs (AMD EPYC).", "r²SCAN+rVV10 single point on a slab in our DFT code, with a search for lower electronic states, 2 runs (96 to 116 atoms): 206 to 335 s each on 16 vCPUs (AMD EPYC).", "optB88-vdW single point on a slab in our DFT code, with a search for lower electronic states, 2 runs (96 to 116 atoms): 52 to 93 s each on 16 vCPUs (AMD EPYC).", "RPBE single point on a slab in our DFT code, with a search for lower electronic states, 2 runs (96 to 116 atoms): 39 to 70 s each on 16 vCPUs (AMD EPYC).", "searches for saddles and their ends with a learned potential, and not DFT (116 atoms): 11 s on one shared H100.", "rev-vdW-DF2 force constants of an adsorbate by finite differences in our DFT code, 4 runs (116 atoms): 833 to 1,078 s each on 16 vCPUs (AMD EPYC)."]}